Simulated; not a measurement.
{"formula": "SrCuAtO6", "space_group": "P312", "property": "refractive index and optical absorption", "method": {"name": "r²SCAN by independent particles, moved to HSE06's gap, without excitons, local fields, phonons or spin–orbit coupling", "program": "dft", "known_error": "We have no test on magnets, and in our tests on 54 other crystals with direct gaps over 1.2 eV, it missed the refractive index measured below the gap by 3% on average."}, "notes": ["In a magnet one shift for all transitions is crude, and those within an ion's own shell, which colour many such crystals, are missing. If p, d or f levels of At form a band edge, spin–orbit coupling mixes them, which can brighten a weak or forbidden transition, though not one that parity forbids, and can shrink the spread between polarisations.", "The onsets share the error of HSE06's gap. In our tests on nine magnetic oxides of copper, HSE06's gap was always wider than the measured one, by 1.4 eV on average.", "The remaining notes are on the crystal's structure and ground state.", "Nearly all the compounds of At from which the hull is built are copies of like elements' compounds, so a missing competing phase is likelier than usual.", "Spin–orbit coupling, left out unless a result names it, is strong in At. In our r²SCAN tests it raised four astatides' formation energies by 0.2 eV per At atom, lowered KAtF₄'s by as much, and narrowed the astatides' gaps by up to 0.9 eV.", "r²SCAN can choose the wrong magnetic order, or give one to a crystal that really has none."], "caution": "Some of these results are doubtful; see the notes after them.", "values": {"refractive_index_at_long_wavelengths": 2.13, "electronic_permittivity": 4.53, "refractive_index_at_589_nm": 2.28, "refractive_index_at_589_nm_by_polarisation": {"across c": 2.37, "along c": 2.09}, "birefringence_at_long_wavelengths": 0.196, "birefringence_at_589_nm": 0.28, "abbe_number": 7.7, "onset_of_direct_absorption_at_1_per_μm_eV": 2.83, "onset_above_band_gap_eV": 0.07, "onset_of_direct_absorption_at_10_per_μm_eV": 2.97, "direct_absorption_at_589_nm_per_μm": 0, "efficiency_of_an_ideal_solar_cell_0.5_μm_thick_by_direct_absorption_percent": 6.3}, "structure": {"cell": {"a": 5.238, "c": 5.441}, "sites": [["Sr", "1a", 0, 0, 0], ["Cu", "1d", "1/3", "2/3", 0.5], ["At", "1f", "2/3", "1/3", 0.5], ["O", "6l", 0.0017, 0.3767, 0.7061]], "relaxed_in": "r²SCAN", "starting_structure": "a guess, made by putting other elements into another crystal's structure, with its cell estimated from like compounds, by learned potentials and a fit to DFT's volumes"}, "ground_state": {"method": "r²SCAN", "program": "dft", "energy_above_hull_meV_per_atom": 108, "magnetic_order": "antiferromagnetic"}, "notes_on_the_results": {"notes": ["Every transition is moved up by 1.37 eV, which makes the least direct gap 2.81 eV, as in HSE06. The band gap in HSE06 is 2.76 eV, and without phonons nothing is absorbed between the two.", "The transition across r²SCAN's least direct gap is weak: its Kane energy 2|p|²/m is 0.01 eV, as a mean over polarisations (0.02 across c and 0.00 along c). The first transition at that point whose mean Kane energy is 1 eV or more lies 0.96 eV higher.", "Some polarisation reaches 1 per μm at 2.82 eV, and at 2.94 eV all of them do, a spread of 0.12 eV. By axis, it is first reached at 2.82 eV across c and 2.93 eV along c.", "Up to 10 eV, the mean ε₂, smoothed by 0.1 eV, has 5 peaks, of which the lowest in energy and the most prominent are 1.3 at 3.0 eV, 6.3 at 3.7 eV, 3.5 at 5.5 eV and 6.6 at 9.1 eV.", "Sunlight (AM1.5G) offers 3.4 mA/cm² above the band gap of 2.76 eV, of which a film 500 nm thick on a mirror, with no reflection at its front, absorbs 2.8. With only the radiative loss of a perfect absorber with that gap, a film's efficiency would be 6.3%.", "The order of its spins splits polarisations that the given structure makes alike, so the spread of the onsets is unsure, and the birefringence may owe something to that order.", "The remaining notes are on the crystal's structure and ground state.", "Without a U, the gap in r²SCAN of a compound with moments on an open d shell can be several times too narrow."]}, "run_times": {"this_property": ["HSE06 single point with band energies (18 atoms, 32 k-points, bands at 3 k-points, spin-polarised): 4.3 min on 16 vCPUs (Intel Xeon).", "r²SCAN single point with independent-particle optics, 2 runs (18 atoms, 192 k-points, spin-polarised): 2.4 min (1 k-point for the optics, 34 empty bands) and 22 min (66 empty bands, k·p interpolation between the k-points) on 16 vCPUs (Intel Xeon).", "Together these used 7.6 vCPU-hours."]}}